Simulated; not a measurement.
{"formula": "CaAl2C2", "space_group": "P-3m1", "property": "large polarons", "method": {"name": "r²SCAN, by Fröhlich's model and Feynman's solution of it, from the band masses, the Born charges and the vibrations at Γ", "program": "dft", "known_error": "In our tests on six simple semiconductors and halides, the electrons' coupling lay within 20% of the value that follows from measurements in five (listed by Devreese, arXiv:cond-mat/0004497) and was half of it in CuCl (whose measured phonon we took from memory), and holes, edges of d or f bands and compounds of Pb, Bi or Po weren't tested."}, "notes": ["Masses are in electron masses, at the polar phonons' energy from each band edge, and α is the Fröhlich coupling. The model leaves out short-range forces, which can trap a carrier whatever its α.", "The remaining notes are on the crystal's structure and ground state.", "The gap in r²SCAN is typically 20 to 30% too narrow, by our tests."], "caution": "Some of these results are doubtful; see the notes after them.", "values": {"electron_frohlich_coupling": 0.701, "electron_polaron_binding_meV": 50, "electron_polaron_mass_m_e": 0.47, "hole_frohlich_coupling": 0.85, "hole_polaron_binding_meV": 60, "hole_polaron_mass_m_e": 0.94, "mean_longitudinal_polar_phonon_meV": 70}, "structure": {"cell": {"a": 3.461, "c": 6.248}, "sites": [["Ca", "1a", 0, 0, 0], ["Al", "2d", "1/3", "2/3", 0.3651], ["C", "2d", "1/3", "2/3", 0.7108]], "relaxed_in": "r²SCAN", "starting_structure": "a calculated one from the Open Quantum Materials Database"}, "ground_state": {"method": "r²SCAN", "program": "dft", "energy_above_hull_meV_per_atom": 0, "magnetic_order": "none"}, "notes_on_the_results": {"notes": ["ε∞ is 7.99 and ε₀ is 17.6, and 1/ε∞ − 1/ε₀, as a mean over directions, is 0.0674. The longitudinal polar modes that screen most lie between 38 and 94 meV.", "Electrons, at M: the conductivity mass is 0.40, and α uses ⟨√m⟩² = 0.52. Summed over the polar modes, α is 0.70, and with a mean phonon of 70 meV the length √(ħ/2mω) is 10.2 Å. The polaron is bound by 49.5 meV, and its mass is 0.47. With the band's anisotropy, the coupling is taken to add to the polaron's mass as α = 0.93 would in a round band. By direction and band, the masses run from about 0.17 to 1.6 or more, so one mass stands for them only roughly.", "Holes, at Γ: the conductivity mass is 0.80, and α uses ⟨√m⟩² = 0.78, over 2 bands. Summed over the polar modes, α is 0.85, and with a mean phonon of 70 meV the length √(ħ/2mω) is 8.4 Å. The polaron is bound by 60.3 meV, and its mass is 0.94. By direction and band, the masses run from about 0.21 to 2.5 or more, so one mass stands for them only roughly.", "With so narrow a calculated gap, ε∞ and a light band's mass can be far off, and the polarons' values with them."]}, "run_times": {"this_property": ["r²SCAN DFPT Γ-point phonons, permittivity and Born charges with their ground state (5 atoms, 288 k-points, further k-points of its own for the field's response): 7 s on 16 vCPUs (AMD EPYC).", "r²SCAN single point with band energies, 2 runs (5 atoms, 196 k-points): 5 s (bands at 98 k-points) and 5 s (bands at 56 k-points) on 4 vCPUs (AMD EPYC).", "Together these used 2.5 vCPU-minutes."]}}